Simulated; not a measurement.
{"formula": "Sc2FeRh5B2", "space_group": "P4/mbm", "property": "surface energy and work function", "of": {"face": "(2 1 0)", "terminations": ["Rh2B2, with Rh at 0.24 Å beneath it as cut", "Sc, with Sc at 0.62 Å and FeRh3 at 0.72 Å beneath it as cut"]}, "method": {"name": "r²SCAN on a slab", "program": "dft", "known_error": "In our r²SCAN tests on four faces of Fe and Ni, work functions were 0.25 to 1.0 eV too low, and Fe's mean surface energy matched measurement; other magnets' are untested."}, "notes": ["The slab was started in the crystal's magnetic order, and no other was tried at the face.", "The surface stress is rough: in our test on one face of a metal, it went from 0.8 to 1.9 N/m with the mesh and the thickness.", "The moments are sizes, for each element's outermost atoms, however deep those lie. Each is within a sphere whose radius is about 0.4 of its atom's shortest bond, so a change in that bond at the face changes the value by that alone.", "The cut breaks 22.1 Sc–Rh (2.75 to 2.92 Å), 12.7 Rh–Rh (2.71 to 2.97 Å), 9.5 Fe–Rh (2.60 Å), 9.5 Sc–B (2.63 to 2.81 Å) and 6.3 Rh–B (2.18 to 2.23 Å) bonds per nm², for the two new faces together.", "The slab's two sides differ, so its energy and stress are their means, and any pair of numbers is in the order of the terminations.", "The slab is bare and stoichiometric. A learned potential (PET-OMat) chose its cut and starting positions, from which r²SCAN relaxed it, with its middle held. A reconstruction may have been missed, and no other thickness was tried.", "The remaining notes are on the crystal's structure and ground state.", "r²SCAN can give a metal moments that are too large, or that the real one lacks, and can choose the wrong order."], "structure": {"cell": {"a": 9.262, "c": 3.053}, "sites": [["Sc", "4g", 0.1749, 0.6749, 0], ["Fe", "2a", 0, 0, 0], ["Rh", "2c", 0, 0.5, 0.5], ["Rh", "8j", 0.0706, 0.2156, 0.5], ["B", "4g", 0.3756, 0.8756, 0]], "relaxed_in": "r²SCAN", "starting_structure": "a measured one from the Crystallography Open Database", "slab": {"atoms": 60, "thickness_A": 12.4, "surface_cell": {"a": 3.05, "b": 20.71, "gamma": 90.0}}}, "values": {"mean_surface_energy_J_per_m2": 2.38, "work_function_eV": [4.78, 4.05], "mean_tensile_surface_stress_averaged_over_directions_N_per_m": 1.9, "outer_atoms_move_out_from_slab_middle_A": [{"Rh": -0.16, "B": {"least": -0.38, "greatest": -0.25}}, {"Sc": -0.24}], "moment_within_spheres_of_topmost_atoms_μB": [{"Rh": 0.07, "Fe": 3.43}, {"Rh": {"least": 0.05, "greatest": 0.36}, "Fe": 3.41}], "their_moment_within_spheres_in_the_crystal_μB": [{"Rh": 0.35, "Fe": 3.47}, {"Rh": 0.27, "Fe": 3.47}]}, "ground_state": {"method": "r²SCAN", "program": "dft", "energy_above_hull_meV_per_atom": 0, "magnetic_order": "ferromagnetic"}, "notes_on_the_results": {"notes": ["Another cut of this face gives 2.41 J/m², as the mean of its two sides."]}, "run_times": {"this_property": ["The learned potential PET-OMat, first guess at the structure, which DFT may not use (20 atoms): 12 s on 4 vCPUs (AMD EPYC).", "The learned potential PET-OMat, screening and relaxations of candidate slabs, 5 runs: from 44 s (at most 96 atoms, 1 face) to 2.5 min (at most 96 atoms, 7 faces) on 16 vCPUs (AMD EPYC), summing to 6.9 min.", "r²SCAN relaxation in a fixed cell, 6 runs (spin-polarised, cell with vacuum): from 84 s (40 atoms, 36 k-points, 5 steps) to 9.1 min (60 atoms, 24 k-points, 5 steps) on 16 vCPUs (AMD EPYC), summing to 31 min.", "r²SCAN single point, 7 runs (spin-polarised): from 32 s (20 atoms, 900 k-points) to 9.6 min (80 atoms, 54 k-points, cell with vacuum) on 16 vCPUs (AMD EPYC), summing to 38 min.", "r²SCAN single point, 3 runs (spin-polarised): from 5.0 min (20 atoms, 756 k-points) to 11 min (40 atoms, 378 k-points) on 4 vCPUs (Intel Xeon), summing to 21 min.", "Together these used 22 vCPU-hours.", "These runs were for 6 cuts of its faces together."]}}